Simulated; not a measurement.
{"formula": "Ni2GaSe2S", "space_group": "Cc", "property": "plasma frequency and Fermi velocity", "method": {"name": "r²SCAN", "program": "The DFT code and BoltzTraP2 26.3.1", "known_error": "In our tests on 28 metals, its plasma frequencies missed the measured ones by 13% in the median and were mostly too high, most of all in the magnets Fe and FeSn, at 1.7 and 2.6 times the measured."}, "notes": ["BoltzTraP2 interpolated the bands from 1376 irreducible k-points. The sums over the Fermi surface are at 300 K, without spin–orbit coupling. The plasma frequency is Drude's, unscreened. All electrons are taken to have one mean free path λ, which isn't calculated. Correlations that make electrons heavier are left out.", "These are the figures of the magnetic order that is given, and can change much with that order.", "The remaining notes are on the crystal's structure and ground state.", "r²SCAN can give a metal moments that are too large, or that the real one lacks, and can choose the wrong order."], "caution": "Some of these results are doubtful; see the notes after them.", "values": {"plasma_frequency_eV": 0.43, "rms_fermi_velocity_1e5_m_per_s": 1.42, "resistivity_times_mean_free_path_1e-16_ohm_m2": 469, "lowest_plasma_frequency_eV": 0.25, "highest_plasma_frequency_eV": 0.64, "resistivity_times_mean_free_path_along_best_axis_1e-16_ohm_m2": 262, "resistivity_times_mean_free_path_along_worst_axis_1e-16_ohm_m2": 814}, "structure": {"cell": {"a": 6.968, "b": 11.283, "c": 6.484, "beta": 112.04}, "sites": [["Ni", "4a", 0, 0.0624, 0], ["Ni", "4a", 0.0167, 0.2248, 0.5195], ["Ga", "4a", 0.0077, 0.4118, 0.0106], ["Se", "4a", 0.3703, 0.0926, 0.1054], ["Se", "4a", 0.375, 0.2628, 0.623], ["S", "4a", 0.3606, 0.4187, 0.1262]], "relaxed_in": "r²SCAN", "starting_structure": "a calculated one from the Open Quantum Materials Database"}, "ground_state": {"method": "r²SCAN", "program": "dft", "energy_above_hull_meV_per_atom": 71, "magnetic_order": "antiferromagnetic"}, "notes_on_the_results": {"notes": ["The plasma frequency is 0.64 eV at 7° from a, 0.30 along b and 0.25 at 7° from the normal to the ab plane, with a root mean square of 0.43. On their own k-mesh, these sums have 0.069 states per eV and atom at the Fermi level.", "The resistivity times λ is 262 × 10⁻¹⁶ Ω m² at 10° from a, 741 along b and 814 at 10° from the normal to the ab plane, with a harmonic mean of 469.", "In this method it has few carriers, whose number rests on a slight overlap of the bands, so these figures are only rough.", "The remaining notes are on the crystal's structure and ground state.", "The ground state's bands, in r²SCAN, touch or overlap only slightly, and that functional can close a real gap."]}, "run_times": {"this_property": ["r²SCAN single point with band energies, 7 runs (12 atoms, 448 k-points, spin-polarised): from 2.0 min (bands at 320 k-points) to 2.8 min (bands at 452 k-points) on 16 vCPUs (AMD EPYC), summing to 17 min.", "BoltzTraP2, band interpolation and Boltzmann transport, 3 runs (12 atoms, 10 bands): from 3 s (172 irreducible k-points) to 9 s (1,376 irreducible k-points) on 4 vCPUs (AMD EPYC), summing to 16 s.", "Together these used 4.5 vCPU-hours."]}}